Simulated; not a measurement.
{"formula": "Ag2TeO4", "space_group": "Pbam", "property": "Bader charges", "method": {"name": "r²SCAN, with Bader's analysis of the density", "program": "our DFT code", "known_error": "In our tests on over 100 crystals, our DFT code's and VASP's mean charges of an element differed by 0.01 e in the median, and by about 0.3 e at most, in perchlorates, where our DFT code's match a calculation with all the electrons."}, "notes": ["Sites are numbered by element in the order of the structure's list, and are given only where an element's atoms differ by 0.05 e or more.", "A Bader charge is not an oxidation state: in a salt it's usually smaller, and in an alloy it also counts how the atoms share the space.", "Our own script averages the atoms' charges, and gives any maximum of the density on a bond between two like atoms of a non-metal or metalloid to those atoms.", "Electrons between the atoms, as in an electride, count as an atom's unless the density has a maximum there.", "The values leave out spin–orbit coupling.", "The remaining notes are on the crystal's structure and ground state.", "r²SCAN puts Cu's and Ag's filled d levels too high, so such a compound's gap is typically 0.8 to 1.5 eV too narrow, and can close."], "structure": {"cell": {"a": 5.646, "b": 10.852, "c": 3.078}, "sites": [["Ag", "4g", 0.0434, 0.3149, 0], ["Te", "2b", 0, 0, 0.5], ["O", "4g", 0.2178, 0.0418, 0], ["O", "4h", 0.119, 0.839, 0.5]], "relaxed_in": "r²SCAN", "starting_structure": "a calculated one from the Alexandria database"}, "values": {"mean_charges_e": {"Ag": 0.71, "Te": 3.26, "O": -1.17}, "charges_of_unlike_sites_e": {"O1": -1.19, "O2": -1.14}, "mean_basin_volumes_Å3": {"Ag": 17.7, "Te": 9.4, "O": 12.4}}, "ground_state": {"method": "r²SCAN", "program": "our DFT code", "energy_above_hull_meV_per_atom": 44, "magnetic_order": "none"}, "notes_on_the_results": {"notes": ["The remaining notes are on the crystal's structure and ground state.", "The crystal lies 44 meV per atom above another structure of this formula, one from the Materials Project in space group C2/c."]}, "run_times": {"this_property": ["Our DFT code, r²SCAN single point with Bader charges (14 atoms, 504 k-points): 12 s on 16 vCPUs (AMD EPYC)."]}}